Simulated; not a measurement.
{"formula": "Ta2GaC", "space_group": "P6_3/mmc", "property": "optical response and colour of a metal", "method": {"name": "r²SCAN", "program": "dft", "known_error": "In our tests on 21 metals, its reflectance near 633 nm missed the measured one by 4 percentage points in the median, but by 19 to 28 in copper, TiN and AuAl₂, and in an earlier test by 38 in VN."}, "notes": ["The spectrum is that of independent particles, without local fields or spin–orbit coupling. The free electrons' damping isn't calculated, but taken as 0.1 eV. The transitions between bands are smeared by 0.1 eV, and their lifetimes, which would smooth peaks and dips, are left out.", "A reflectance is a flat surface's at normal incidence, and the colour is that of its mirror reflection in daylight. They and ε are means over polarisations. The film is free-standing and has that mean ε, and the sunlight is AM1.5G. The sphere is far smaller than the wavelength, and a value for a range is a mean over photon energy. The dip is the lowest clear local minimum from 390 to 750 nm, and its place is only rough.", "The lowest plasmon is taken as the first energy at which ε₁ rises through zero with an ε₂ under 2, or under 5 if that zero is sharp. The strongest peak of energy loss can lie far higher. Over 8 eV ε₁ often grazes zero, so the plasmon can be many eV wide, and another zero could have counted. Its energy hasn't been tested against measurement."], "values": {"unscreened_plasma_energy_of_free_electrons_eV": 5.02, "least_unscreened_plasma_energy_over_polarisations_eV": 2.97, "polarisation_of_plasmon_and_onset": "across c", "lowest_plasmon_eV": 21.2, "interband_onset_eV": null, "reflectance_percent": {"450 nm": 47, "550 nm": 45, "633 nm": 48, "650 nm": 49}, "permittivity_at_633_nm": {"ε1": 4.7, "ε2": 16}, "dip_in_reflectance": {"wavelength_nm": 490, "reflectance_percent": 45}, "interband_ε2": {"0.5 eV": 27, "0.75 eV": 25, "1 eV": 21, "1.25 eV": 22, "1.5 eV": 23, "2 eV": 15, "3 eV": 18, "5 eV": 9.9}, "colour_CIELAB": {"L*": 73, "a*": 2, "b*": -1, "C*": 3}, "sunlight_absorbed_by_an_opaque_piece_percent": 46, "daylight_through_a_10_nm_film_percent": 28, "width_of_hyperbolic_range_eV": 0.0, "absorption_of_a_small_sphere_in_water_um2_per_um3": {"400 to 700 nm": 12, "700 to 1350 nm": 5.6}, "mean_interband_ε2_from_800_to_2500_nm": 23}, "structure": {"cell": {"a": 3.105, "c": 13.572}, "sites": [["Ta", "4f", "1/3", "2/3", 0.5909], ["Ga", "2c", "1/3", "2/3", 0.25], ["C", "2a", 0, 0, 0]], "relaxed_in": "r²SCAN", "starting_structure": "a calculated one from the Materials Project"}, "ground_state": {"method": "r²SCAN", "program": "dft", "energy_above_hull_meV_per_atom": 0, "magnetic_order": "none"}, "notes_on_the_results": {"notes": ["The free electrons' plasma energy is 5.02 eV (5.8 across c and 3.0 along c). The plasmon is given for light polarised across c, where the crystal conducts best. That polarisation's ε₁ first rises through zero at 1.36 eV, but with an ε₂ of 22 that is too damped to count as a plasmon. The lowest zero that is sharp, or has little loss, is the plasmon at 21.20 eV.", "Up to 8 eV, the mean ε₂ of the transitions between bands has local peaks of 27 at 0.6 eV, 19 at 2.9 eV, 12 at 5.7 eV and 10 at 7.5 eV. For light polarised across c, the ε₂ of the transitions between bands is already over 1 at 0.3 eV, the lowest energy that is looked at, so no onset is given. A clear window, in which it stays under 1 just above the plasmon, is looked for only where the plasmon lies under 5 eV.", "At 633 nm, depending on the polarisation, it reflects 49% across c and 46% along c, a contrast of 3 points.", "The absorption of a small sphere of it in water has no strong, clear peak between 0.5 and 5 eV, but rises to 45 μm² per μm³ by 5 eV. The sphere's plasmon needs ε₁ near −3.5 and a small ε₂.", "From 0.42 eV to 1.35 eV, ε₁ is negative for one polarisation and positive for another, and that is the widest of several such stretches. But to count as hyperbolic it has to be larger in size than ε₂ in both, and no such range is 0.05 eV wide. Within that stretch it comes nearest at 0.91 eV, where ε is −19 + 27i across c and 14 + 20i along c."]}, "run_times": {"this_property": ["r²SCAN single point with independent-particle optics (8 atoms, 784 k-points, 56 empty bands): 3.9 min on 4 vCPUs (AMD EPYC)."]}}